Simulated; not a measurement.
{"formula": "Na3Bi", "space_group": "P6_3/mmc", "property": "Seebeck coefficient against doping and temperature", "of": {"carriers": "electrons"}, "method": {"name": "Boltzmann equation at a constant relaxation time, on HSE06's bands with spin–orbit coupling", "program": "The DFT code and BoltzTraP2 26.3.1", "known_error": "In our tests on five undoped semimetals at 300 K, it had the wrong sign in two, and missed the measured coefficients by 8 to 79 μV/K, while it gave another, Fe₂VAl, a false gap of about 1 eV. In later tests with the DFT code on ScAs and WSi₂, whose bands overlap by over 1 eV, it had the right signs, and missed their small coefficients by up to 7 μV/K. In our tests on 16 doped crystals with gaps under 1 eV in r²SCAN, it missed 66 measured coefficients by 20 μV/K in the median, and nine in ten by under 70. Our tests had bands that were fitted to HSE06's levels at fewer k-points. Our checks add no k-points between the lines that a note describes, so a value can occasionally be off by several times what they show, above all where many bands cross near an edge, as in a supercell."}, "notes": ["The undoped values hang on the gap, and the coefficient above all on the assumption that electrons and holes have the same relaxation time.", "Each mass is that of one parabolic band with as many electrons and the same conductivity or Seebeck coefficient. Those are of the electrons alone, and count the undoped crystal's own among them.", "The values without an axis are for grains of all orientations side by side.", "While one sign of carrier conducts, the coefficient depends on how the relaxation time changes with energy, and not on its length. The second set of values has scattering in proportion to the density of states, which in doped crystals missed measurements by more, nearly always falling short, and sometimes had the wrong sign.", "Doping only moves the Fermi level in the static crystal's bands, which is crude at 10²¹ per cm³. Phonon drag and polarons are left out, and whether the crystal can be so doped or so heated isn't calculated.", "The remaining notes are on the crystal's structure and ground state.", "Without spin–orbit coupling, the gap in r²SCAN+rVV10 of a compound of Pb, Bi or Po can be far wider than the real one, as it is in PbTe and Bi₂Te₃.", "With spin–orbit coupling a gap in r²SCAN+rVV10 is usually too narrow, so it needn't be nearer the real one than the gap without."], "caution": "Some of these results are doubtful; see the notes after them.", "values": {"net_doping_per_cm3": [1e+18, 1e+19, 1e+20, 1e+21], "seebeck_coefficient_microvolt_per_K": {"300 K": [-64, -61, null, null], "600 K": [-54, -87, -41, null], "900 K": [-55, -77, -63, null]}, "seebeck_coefficient_with_scattering_by_density_of_states_microvolt_per_K": {"300 K": [null, -28, null, null], "600 K": [-85, -56, -2, null], "900 K": [-73, -61, -5, null]}, "seebeck_coefficient_by_axis_microvolt_per_K": {"a": {"300 K": [-56, -56, null, null], "600 K": [-39, -77, -39, null], "900 K": [-37, -62, -59, null]}, "c": {"300 K": [null, -73, null, null], "600 K": [-102, -112, -46, null], "900 K": [-104, -113, -70, null]}}, "conductivity_over_relaxation_time_1e18_per_ohm_m_s": {"300 K": [0.72, 2.4, null, null], "600 K": [1.8, 2.6, 13, null], "900 K": [3.3, 3.8, 13, null]}, "conductivity_over_relaxation_time_by_axis_1e18_per_ohm_m_s": {"a": {"300 K": [0.87, 2.6, null, null], "600 K": [2.1, 2.9, 13, null], "900 K": [3.6, 4.1, 12, null]}, "c": {"300 K": [0.42, 1.9, null, null], "600 K": [1.3, 2.2, 13, null], "900 K": [2.7, 3.2, 13, null]}}, "undoped_seebeck_coefficient_microvolt_per_K": {"300 K": -32, "600 K": -47, "900 K": -52}, "undoped_seebeck_coefficient_with_scattering_by_density_of_states_microvolt_per_K": {"300 K": -105, "600 K": -88, "900 K": -75}, "undoped_seebeck_coefficient_by_axis_microvolt_per_K": {"a": {"300 K": -25, "600 K": -31, "900 K": -33}, "c": {"300 K": -64, "600 K": -98, "900 K": -103}}, "undoped_conductivity_over_relaxation_time_1e18_per_ohm_m_s": {"300 K": 0.65, "600 K": 1.8, "900 K": 3.3}, "undoped_conductivity_over_relaxation_time_by_axis_1e18_per_ohm_m_s": {"a": {"300 K": 0.8, "600 K": 2.0, "900 K": 3.6}, "c": {"300 K": 0.37, "600 K": 1.3, "900 K": 2.6}}, "undoped_carriers_of_each_sign_per_cm3": {"300 K": 1.6e+18, "600 K": 6e+18, "900 K": 1.4e+19}, "fermi_level_above_the_conduction_band_bottom_eV": {"300 K": [0.03, 0.13, null, null], "600 K": [0.07, 0.13, 0.5, null], "900 K": [0.12, 0.16, 0.48, null]}, "conductivity_mass_in_electron_masses": {"300 K": [0.099, 0.12, null, null], "600 K": [0.12, 0.13, 0.22, null], "900 K": [0.15, 0.15, 0.22, null]}, "seebeck_mass_in_electron_masses": {"300 K": [0.1, 0.097, null, null], "600 K": [0.1, 0.1, 0.15, null], "900 K": [0.11, 0.12, 0.15, null]}, "highest_power_factor_over_relaxation_time_1e10_W_per_m_K2_s": {"300 K": 0.97, "600 K": 2.6, "900 K": 4.9}, "doping_at_that_power_factor_per_cm3": {"300 K": 6e+18, "600 K": 3e+19, "900 K": 7e+19}, "seebeck_coefficient_at_that_power_factor_microvolt_per_K": {"300 K": -79, "600 K": -74, "900 K": -70}, "gap_of_these_bands_eV": 0.0}, "structure": {"cell": {"a": 5.397, "c": 9.601}, "sites": [["Na", "2b", 0, 0, 0.25], ["Na", "4f", "1/3", "2/3", 0.5832], ["Bi", "2c", "1/3", "2/3", 0.25]], "relaxed_in": "r²SCAN+rVV10", "starting_structure": "a measured one from the Crystallography Open Database"}, "ground_state": {"method": "r²SCAN+rVV10", "program": "dft", "energy_above_hull_meV_per_atom": 0, "magnetic_order": "none"}, "notes_on_the_results": {"notes": ["HSE06's levels were calculated at every k-point. A rough fit to them, from r²SCAN's bands, served only to choose the first of those k-points.", "The bands have next to no gap or overlap, against next to no gap or overlap in r²SCAN with spin–orbit coupling. A narrow gap or an overlap can change much with the method, and these results with it. HSE06 was made self-consistent on a thin k-mesh, which can widen a narrow gap by about 0.05 eV.", "Within 0.3 eV of their bottom, the conduction bands have minima at Γ (one valley).", "The sums count the calculated bands' states within 1.2 eV of the band edges, with BoltzTraP2's limit on the Fermi function's argument (fd._FD_XMAX) set to 60. For the second set, our script finds the mean squared velocity at each energy in bins of 0.005 meV, on up to eight randomly shifted k-meshes.", "BoltzTraP2 interpolated the bands from 157 k-points that symmetry leaves distinct, and misses further points near the edges by about 1 meV. The crystal's lattice planes lie up to 9.6 Å apart, so each k-point near a band edge was put on a line of 16 across the zone, at right angles to those planes. As a check, the sums were repeated with lines of half as many, and with a Fourier series that is smoother from one line to the next, and on a coarser mesh of the interpolated bands, each time with other random shifts. That changes the given tables of Seebeck coefficients and conductivities by 5% or less, with a coefficient's size taken as at least 86 μV/K and at most 500. Any that it changes by over 5%, or doesn't give, is null, as is an axis's coefficient wherever its conductivity is. So is any mass or power factor that rests on one, or itself changes by over 10%, or whose best doping isn't settled.", "The undoped crystal's own electrons and holes change the coefficient by 10 μV/K or more up to 10¹⁸ per cm³ at 300 K, up to 10¹⁹ at 600 K and up to 10¹⁹ at 900 K, and the second set's often at heavier doping and lower temperature too. Those values hang on the gap, and on giving electrons and holes the same relaxation time.", "A Seebeck coefficient is also null where the Fermi level would lie over 0.5 eV beyond the gap, which wasn't calculated.", "The highest power factor is sought among the dopings of 10¹⁷ to 10²¹ per cm³ that give the coefficient the carriers' own sign, and leave the Fermi level within 0.5 eV of the gap. At 300, 600 and 900 K its coefficient is under 100 μV/K in size, so the carriers' own conduction of heat would leave a poor thermoelectric."]}, "run_times": {"this_property": ["r²SCAN single point, 2 runs (8 atoms): 7 s (196 k-points) and 10 s (75 k-points) on 4 vCPUs (AMD EPYC).", "r²SCAN single point with band energies, 2 runs (8 atoms, 144 k-points): 6 s (bands at 3 k-points) and 11 s (bands at 64 k-points) on 4 vCPUs (AMD EPYC).", "r²SCAN+SOC single point with band energies, 3 runs (8 atoms, 81 k-points): from 7 s (bands at 13 k-points) to 16 s (bands at 38 k-points) on 16 vCPUs (AMD EPYC), summing to 32 s.", "r²SCAN+SOC single point with band energies, 4 runs (8 atoms, 81 k-points): from 12 s (bands at 7 k-points) to 14 s (bands at 6 k-points) on 4 vCPUs (AMD EPYC), summing to 51 s.", "Gaussian-process model of a hybrid's correction to the bands, 4 runs: 1 s each on 4 vCPUs, summing to 4 s.", "HSE06+SOC single point with band energies, 3 runs (8 atoms, 18 k-points, light settings): from 74 s (bands at 15 k-points) to 2.2 min (bands at 24 k-points) on 16 vCPUs (AMD EPYC), summing to 5.2 min.", "HSE06+SOC single point with band energies, 2 runs (8 atoms, 18 k-points, light settings): 5.2 min (bands at 91 k-points) and 6.8 min (bands at 90 k-points) on 16 vCPUs (Intel Xeon).", "BoltzTraP2, band interpolation and Boltzmann transport, 4 runs (8 atoms, 5 bands): from 15 s to 26 s (both of those: 157 irreducible k-points) on 4 vCPUs (AMD EPYC), summing to 84 s.", "BoltzTraP2, band interpolation and search for valleys (8 atoms, 5 bands, 67 irreducible k-points): 9 s on 4 vCPUs (AMD EPYC).", "Together these used 4.9 vCPU-hours."]}}